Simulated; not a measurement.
{"formula": "Cu3VSe4", "space_group": "P-43m", "property": "electronic permittivity and Born charges", "method": {"name": "HSE06 perturbation theory, with the ions held, on the structure from r²SCAN", "program": "dft", "known_error": "In our tests of HSE06 on 19 crystals without moments, the electronic permittivity was typically 2% from the measured one, and at worst 35% too low."}, "notes": ["The indices and the reflectance, at normal incidence, hold well below the gap and above the vibrations, and the polarisability is by Clausius and Mossotti's relation.", "Tensors have x along a and y in the plane of a and b, and a Born tensor is that of the atom at its site's listed position, with a row for each direction of the field.", "The structure's stability wasn't tested in HSE06.", "The remaining notes are on the crystal's structure and ground state.", "r²SCAN puts Cu's and Ag's filled d levels too high, so such a compound's gap is typically 0.6 to 1.1 eV too narrow, and can close."], "caution": "Some of these results are doubtful; see the notes after them.", "values": {"electronic_permittivity": 6.67, "refractive_index": 2.58, "principal_refractive_indices": [2.583, 2.583, 2.583], "birefringence": 0.0, "reflectance_below_the_gap": 0.195, "electronic_polarisability_Å3_per_formula_unit": 27.2, "electronic_permittivity_tensor": [[6.67, 0, 0], [0, 6.67, 0], [0, 0, 6.67]], "born_charges_e": [{"site": "Cu", "mean": 0.19, "tensor": [[0.09, 0, 0], [0, 0.24, 0], [0, 0, 0.24]]}, {"site": "V", "mean": 1.53}, {"site": "Se", "mean": -0.52, "tensor": [[-0.52, -0.65, -0.65], [-0.65, -0.52, -0.65], [-0.65, -0.65, -0.52]]}]}, "structure": {"cell": {"a": 5.582}, "sites": [["Cu", "3c", 0, 0.5, 0.5], ["V", "1b", 0.5, 0.5, 0.5], ["Se", "4e", 0.2572, 0.2572, 0.2572]], "relaxed_in": "r²SCAN", "starting_structure": "a calculated one from the Materials Project"}, "ground_state": {"method": "r²SCAN", "program": "dft", "energy_above_hull_meV_per_atom": 0, "magnetic_order": "none"}, "notes_on_the_results": {"notes": ["Where the gap without exact exchange is narrow or closed, as it is here, HSE06's electronic permittivity can be far off."]}, "run_times": {"this_property": ["HSE06 single point (8 atoms, 54 k-points): 40 s on 16 vCPUs (AMD EPYC).", "HSE06 DFPT permittivity and Born charges with their ground state (8 atoms, 54 k-points): 2.6 min on 16 vCPUs (AMD EPYC).", "Together these used 53 vCPU-minutes."]}}